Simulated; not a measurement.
{"formula": "Ba2SrBiO6", "space_group": "R-3", "property": "plasma frequency and Fermi velocity", "method": {"name": "r²SCAN", "program": "The DFT code and BoltzTraP2 26.3.1", "known_error": "In our tests on 28 metals, its plasma frequencies missed the measured ones by 13% in the median and were mostly too high, most of all in the magnets Fe and FeSn, at 1.7 and 2.6 times the measured."}, "notes": ["BoltzTraP2 interpolated the bands from 4512 irreducible k-points. The sums over the Fermi surface are at 300 K, without spin–orbit coupling. The plasma frequency is Drude's, unscreened. All electrons are taken to have one mean free path λ, which isn't calculated. Correlations that make electrons heavier are left out.", "These are the figures of the magnetic order that is given, and can change much with that order.", "The remaining notes are on the crystal's structure and ground state.", "r²SCAN can give a metal moments that are too large, or that the real one lacks, and can choose the wrong order."], "caution": "The crystal's structure or ground state is in some doubt; see the notes after the results.", "values": {"plasma_frequency_eV": 1.0, "rms_fermi_velocity_1e5_m_per_s": 1.09, "resistivity_times_mean_free_path_1e-16_ohm_m2": 56.8, "spin_polarisation_of_current_percent": -100}, "structure": {"cell": {"a": 6.323, "c": 14.965}, "sites": [["Ba", "6c", 0, 0, 0.2556], ["Sr", "3a", 0, 0, 0], ["Bi", "3b", 0, 0, 0.5], ["O", "18f", 0.0326, 0.44, 0.2472]], "relaxed_in": "r²SCAN", "starting_structure": "a calculated one from the Alexandria database"}, "ground_state": {"method": "r²SCAN", "program": "dft", "energy_above_hull_meV_per_atom": 67, "magnetic_order": "ferromagnetic"}, "notes_on_the_results": {"notes": ["The resistivity times λ is 56.3 × 10⁻¹⁶ Ω m² in the ab plane and 58.0 along c, with a harmonic mean of 56.8.", "The mean plasma frequency is 0.01 eV for the majority spin and 1.00 eV for the minority spin, which add in squares. In these sums the two spins have 0.00 and 0.56 states per eV and atom. With one relaxation time, the current's spin polarisation is 100%, in favour of the minority spin.", "The remaining notes are on the crystal's structure and ground state.", "The crystal's carriers and moments are those of holes in its anions' p bands. A functional without exact exchange spreads such holes too far, and so can a hybrid on the same symmetric structure. A real crystal would probably trap them, on single anions or in bonds between two, and not be a magnetic metal."]}, "run_times": {"this_property": ["r²SCAN single point with band energies, 14 runs (10 atoms, 8×8×8 k-mesh, spin-polarised): from 18 s (bands at 78 k-points) to 47 s (bands at 902 k-points) on 16 vCPUs (AMD EPYC), summing to 7.1 min.", "BoltzTraP2, band interpolation and Boltzmann transport, 4 runs (10 atoms): from 5 s (10 bands, 226 irreducible k-points) to 14 s (10 bands, 1,551 irreducible k-points) on 4 vCPUs (AMD EPYC), summing to 31 s.", "BoltzTraP2, band interpolation and Boltzmann transport (10 atoms, 10 bands, 4,512 irreducible k-points): 56 s on 32 vCPUs (AMD EPYC).", "Together these used 2.4 vCPU-hours."]}}